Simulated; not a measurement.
{"subject": "InAs with Sn on 3.12% of the In sites (5.6×10²⁰ cm⁻³)", "series": ["Dopants on 3.12% of the In sites of InAs (5.6×10²⁰ cm⁻³)", "Sn on In in InAs"], "host": {"name": "InAs", "space_group": "F-43m", "conventional_vectors_ang": {"a": [6.082, 0.0, 0.0], "b": [0.0, 6.082, 0.0], "c": [0.0, 0.0, 6.082]}, "about": "Its lattice was relaxed beforehand in our DFT code, with r²SCAN+rVV10.", "conduction_edge_at": "Γ", "valence_edge_at": "Γ"}, "cell": {"about": "One neutral dopant in a periodic cell with the undoped lattice, so the dopants form an ordered array, all of them substitutional, with no pairs, clusters or compensating defects. It doesn't show whether so much can be dissolved, or how much of it would be active in a real sample. In particular, one neutral dopant can't form a negative DX centre by taking another's electron.", "formula": "In31As32Sn", "nearest_dopants_apart_ang": 12.2, "vectors_ang": [[12.165, 0.0, 0.0], [0.0, 12.165, 0.0], [0.0, 0.0, 12.165]]}, "structure": {"method": "r²SCAN in VASP 6.6.1 (our patched build), on a k-mesh of 3×3×3, through Γ, with our own optimiser. PBEsol first relaxed 6 starts with no symmetry in a cell of 64 atoms: the dopant on its site, with its neighbours moved out or in, with a bond broken in either of two ways, and shaken. r²SCAN then relaxed the lowest few there, each with the symmetry that it nearly had, and the best once more with no symmetry and a bond stretched. A form with less symmetry is taken only if it's lower by about 0.03 eV. In r²SCAN, a dopant whose valence differs from the replaced atom's began with a moment, and unless one is given lost it, or was lower without it. A hybrid's own relaxation, which wasn't run, might trap a carrier that this leaves free.", "site": "In site, beside 4 As", "point_group": "-43m", "keeps_the_site's_symmetry": true, "dopant's_move_ang": 0.0, "bonds_ang": ["As 2.649", "As 2.649", "As 2.649", "As 2.649"], "the_replaced_atom's_bonds_ang": ["As 2.634", "As 2.634", "As 2.634", "As 2.634"], "atoms_near_the_dopant_ang": ["Sn 0.000 0.000 0.000", "As 1.529 1.529 1.529", "As 1.529 -1.529 -1.529", "As -1.529 1.529 -1.529", "As -1.529 -1.529 1.529"]}, "lattice_strain": {"method": "r²SCAN in VASP 6.6.1 (our patched build): the doped cell's stress, less the undoped cell's and corrected for the plane waves' cutoff and the forces left on its atoms, over the host's stiffness. This is the strain that would free the cell, to first order, averaged over the dopant's orientations. It includes the free carriers' own effect. The bands below are at the undoped lattice, and the gap's further change is the undoped host's under this strain, in r²SCAN.", "known_error": "Against measured lattices, for 17 dopants in Si, Ge, diamond, GaAs, GaSb and two oxides, the median error in the strain over the dopants' density was 0.25 Å³, or 9%, with every sign right, which passed our check. In those oxides, Nb's in SrTiO₃ was 1% too large, and Sn's in In₂O₃ 37% too small. It has no layered host. ", "mean_linear_strain_percent": 0.182, "linear_strain_over_the_dopants'_density_ang3": 3.27, "gap's_further_change_eV": -0.03}, "bands": {"method": "Each method is a self-consistent run in VASP 6.6.1 (our patched build) on the structure above, with a Gaussian smearing of 0.08 eV and no spin–orbit coupling. Our own script unfolds its orbitals by projecting them on the host's Bloch states. A doped cell's band edge is where most of the weight of the host's edge state has gone, so the dopant's own states may lie in the gap beyond it. Where the dopant splits degenerate states, an edge or valley is the mean of those that fold onto one k-point of the cell. Changes are from the same cell with no dopant, and an edge's own shift is against the mean potential at the cores of the host's atoms beyond the dopant's neighbours. A share on an atom is that of the weight within all the atoms' spheres. Carriers count as free where over half of their orbital (or 35%, if that gives a whole number of them) lies on the host's few states nearest the edge, or nearly all on its nearest dozen, and the edge itself holds some. Two filled orbitals that share one such state evenly count as one. The plane waves reach 330 eV, with the PAW files As_GW, In_d_GW and Sn_d. The undoped host's Fermi surface for that many carriers comes from fine k-meshes of its primitive cell, in the same method, at 0 K, and gives the rigid bands' values. The unfolded band's shift and slope at 4 pairs of k-points then give the values with the dopant, and those with the same carriers in a uniform background in its place. Those points lie away from the array's Bragg planes, on HSE06's surface for the nearest of 0.5, 1, 2 or 3 carriers in the cell. An ordered array also slows an orbital just by mixing in the host's states that it folds nearby, as a random alloy wouldn't. So the slope is divided by that which the same mixture of up to 14 of the nearest would have in the rigid bands. The Fermi level and the edges keep the array's repulsion between those states, except among nearly level ones, whose mean is taken. The optical mass is ne²/ε₀ωp², with ωp unscreened, so a measured plasma edge lies lower by about √ε∞. It has no enhancement by phonons. None of these functionals has the carriers' dynamical screening, which narrows a real doped crystal's gap, and only the hybrid has part of their exchange. The absorption edge is the lowest vertical transition that the carriers don't block, whether or not it's allowed, with no excitons or band tails. The band that holds no carriers is taken to shift as its edge does. The array folds host states near the conduction edge onto each other, and the dopant's self-consistent potential mixes them. The scattering potential is the root-mean-square matrix element between those that first become nearly level, about 1.27 eV from the edge and 0.90 Å⁻¹ apart, times the cell's volume. Where a second band is nearly level at the same wavevector, the mean includes the element with it too, which may be zero by symmetry. In the Born approximation the rate of scattering between them goes as its square. It isn't a mobility, and says nothing of scattering between other states. It's left out where the dopant mixes them strongly with further levels.", "known_error": "The masses missed our check against measured plasma energies: for 10 pairs of host and dopant, HSE06's median error was 32%, and the meta-GGAs' 19 to 34%. In HSE06, Mo in In₂O₃ got no mass, and counts as a miss. P in Ge was within 1%, Sn in In₂O₃ about 10% too light, C in GaAs 45% too heavy, and Nb in SrTiO₃ 65% too light. Two labs' masses for Al in ZnO themselves differ by a factor of 1.8. The rise of the absorption edge, or of the Fermi level over the valence edge, missed our check: for 10 donors in oxides and GaN, HSE06's was always above the measured one, by a median of 0.24 eV, or 82%, and the meta-GGAs' by 0.23 to 0.29 eV. It had the right order in 39 of the 41 pairs of one lab's samples that differ by over 0.05 eV. The gap's narrowing by carriers missed our check: for Si in β-Ga₂O₃ and Zn in GaAs, HSE06 gave only about 12% of that inferred from measurements, and the meta-GGAs about 5%. In our tests on F in ZnO and Al in Si, a cutoff of 620 eV with finer grids moved the meta-GGAs' change of gap, Fermi level and mass by at most 1%. For Al in 54 atoms of Si, a finer k-mesh moved HSE06's by 3%, 1% and under 1%. The array's shape matters. For 147 dopants in two shapes of cell, scaled to one concentration, r²SCAN's change of gap differed by a median of 0.012 eV (28% of it), and for one in ten by over 0.04 eV, or more than its own size. Between two shapes of cell, for 120 donors and acceptors in r²SCAN, the dopant's effect on the Fermi level differed by a median of 0.006 eV (2% of its depth), and for one in ten by over 0.04 eV (9%). Its effect on the mass differed by under 4% of the mass for nine in ten. ", "HSE06, a screened hybrid": {"k_mesh": "2×2×2, shifted off Γ", "spin": "It was run without spin.", "outcome": "Each dopant gives 1 free electron to the host's conduction band, or 5.6×10²⁰ cm⁻³.", "undoped_gap_eV": 0.381, "gap_change_eV": -0.077, "conduction_edge": {"shift_eV": -0.119, "weight_kept_percent": 97, "on_the_dopant_percent": 2.8}, "valence_edge": {"shift_eV": -0.042, "weight_kept_percent": 100, "on_the_dopant_percent": 0.5}, "free_electrons": {"with_the_dopant": {"fermi_level_above_the_conduction_edge_eV": 1.362, "fermi_level_above_the_valence_edge_eV": 1.666, "absorption_edge's_rise_eV": 1.371, "optical_mass_in_electron_masses": 0.236, "unscreened_plasma_energy_eV": 1.8}, "undoped_in_a_uniform_background": {"gap_change_eV": -0.036, "fermi_level_above_the_conduction_edge_eV": 1.378, "absorption_edge's_rise_eV": 1.428, "optical_mass_in_electron_masses": 0.227, "unscreened_plasma_energy_eV": 1.84}, "undoped_with_rigid_bands": {"fermi_level_above_the_conduction_edge_eV": 1.359, "absorption_edge's_rise_eV": 1.445, "optical_mass_in_electron_masses": 0.228, "unscreened_plasma_energy_eV": 1.83, "states_at_the_fermi_level_per_eV_cm3": 3e+21}}, "band_at_the_fermi_surface": {"slope_over_the_undoped_band's": 0.97, "at_each_pair_of_k_points": [0.98, 0.98, 0.98, 0.94], "with_only_the_seven_nearest_put_down_to_the_array": 0.95, "with_the_array's_own_slowing": 0.93, "weight_kept_percent": 81, "on_the_dopant_percent": 5.8, "mostly_in_its_shell": "s", "on_the_replaced_atom_when_undoped_percent": 1.9}, "scattering_potential_for_electrons_eV_ang3": 160.0, "notes": ["The dopant's effect on the Fermi level's depth is uncertain, as another method's note shows."]}, "r²SCAN, a meta-GGA": {"k_mesh": "6×6×6, shifted off Γ", "spin": "It was run without spin.", "outcome": "Each dopant gives 1 free electron to the host's conduction band, or 5.6×10²⁰ cm⁻³.", "gap_change_eV": -0.053, "conduction_edge": {"shift_eV": -0.094, "weight_kept_percent": 97, "on_the_dopant_percent": 2.5}, "valence_edge": {"shift_eV": -0.041, "weight_kept_percent": 99, "on_the_dopant_percent": 0.5}, "free_electrons": {"with_the_dopant": {"fermi_level_above_the_conduction_edge_eV": 1.302, "fermi_level_above_the_valence_edge_eV": 1.377, "absorption_edge's_rise_eV": 1.327, "optical_mass_in_electron_masses": 0.246, "unscreened_plasma_energy_eV": 1.76}, "undoped_in_a_uniform_background": {"gap_change_eV": -0.008, "fermi_level_above_the_conduction_edge_eV": 1.312, "absorption_edge's_rise_eV": 1.382, "optical_mass_in_electron_masses": 0.235, "unscreened_plasma_energy_eV": 1.81}, "undoped_with_rigid_bands": {"fermi_level_above_the_conduction_edge_eV": 1.313, "absorption_edge's_rise_eV": 1.392, "optical_mass_in_electron_masses": 0.236, "unscreened_plasma_energy_eV": 1.8, "states_at_the_fermi_level_per_eV_cm3": 3.1e+21}, "rigid_bands'_change_with_spin_orbit_coupling": {"fermi_level's_depth_eV": -0.003, "optical_mass_percent": 0}}, "band_at_the_fermi_surface": {"slope_over_the_undoped_band's": 0.96, "at_each_pair_of_k_points": [0.97, 0.97, 0.98, 0.93], "with_only_the_seven_nearest_put_down_to_the_array": 0.93, "with_the_array's_own_slowing": 0.91, "weight_kept_percent": 77, "on_the_dopant_percent": 5.1, "mostly_in_its_shell": "s", "on_the_replaced_atom_when_undoped_percent": 2.0}, "scattering_potential_for_electrons_eV_ang3": 150.0, "notes": ["The dopant's effect on the Fermi level's depth is uncertain. Against the uniform background it's -0.01 eV by the sampled k-points, but -0.05 eV by the two cells' own k-meshes, of a depth of 1.30 eV."]}, "TASK, a meta-GGA made for band gaps": {"k_mesh": "6×6×6, shifted off Γ", "spin": "It was run without spin.", "outcome": "Each dopant gives 1 free electron to the host's conduction band, or 5.6×10²⁰ cm⁻³.", "gap_change_eV": -0.081, "conduction_edge": {"shift_eV": -0.12, "weight_kept_percent": 96, "on_the_dopant_percent": 3.6}, "valence_edge": {"shift_eV": -0.039, "weight_kept_percent": 100, "on_the_dopant_percent": 0.5}, "free_electrons": {"with_the_dopant": {"fermi_level_above_the_conduction_edge_eV": 1.244, "fermi_level_above_the_valence_edge_eV": 1.817, "absorption_edge's_rise_eV": 1.256, "optical_mass_in_electron_masses": 0.279, "unscreened_plasma_energy_eV": 1.66}, "undoped_in_a_uniform_background": {"gap_change_eV": -0.019, "fermi_level_above_the_conduction_edge_eV": 1.258, "absorption_edge's_rise_eV": 1.331, "optical_mass_in_electron_masses": 0.26, "unscreened_plasma_energy_eV": 1.72}, "undoped_with_rigid_bands": {"fermi_level_above_the_conduction_edge_eV": 1.256, "absorption_edge's_rise_eV": 1.348, "optical_mass_in_electron_masses": 0.261, "unscreened_plasma_energy_eV": 1.71, "states_at_the_fermi_level_per_eV_cm3": 3.1e+21}}, "band_at_the_fermi_surface": {"slope_over_the_undoped_band's": 0.94, "at_each_pair_of_k_points": [0.96, 0.95, 0.96, 0.9], "with_only_the_seven_nearest_put_down_to_the_array": 0.9, "with_the_array's_own_slowing": 0.87, "weight_kept_percent": 72, "on_the_dopant_percent": 7.0, "mostly_in_its_shell": "s", "on_the_replaced_atom_when_undoped_percent": 1.8}, "scattering_potential_for_electrons_eV_ang3": 200.0, "notes": ["The dopant's effect on the Fermi level's depth is uncertain. Against the uniform background it's -0.01 eV by the sampled k-points, but -0.10 eV by the two cells' own k-meshes, of a depth of 1.24 eV."]}, "LAK, a meta-GGA made for gaps and bonding": {"k_mesh": "6×6×6, shifted off Γ", "spin": "It was run without spin.", "outcome": "Each dopant gives 1 free electron to the host's conduction band, or 5.6×10²⁰ cm⁻³.", "gap_change_eV": -0.062, "conduction_edge": {"shift_eV": -0.102, "weight_kept_percent": 96, "on_the_dopant_percent": 3.1}, "valence_edge": {"shift_eV": -0.039, "weight_kept_percent": 100, "on_the_dopant_percent": 0.5}, "free_electrons": {"with_the_dopant": {"fermi_level_above_the_conduction_edge_eV": 1.172, "fermi_level_above_the_valence_edge_eV": 1.697, "absorption_edge's_rise_eV": 1.189, "optical_mass_in_electron_masses": 0.262, "unscreened_plasma_energy_eV": 1.71}, "undoped_in_a_uniform_background": {"gap_change_eV": -0.007, "fermi_level_above_the_conduction_edge_eV": 1.182, "absorption_edge's_rise_eV": 1.255, "optical_mass_in_electron_masses": 0.249, "unscreened_plasma_energy_eV": 1.75}, "undoped_with_rigid_bands": {"fermi_level_above_the_conduction_edge_eV": 1.183, "absorption_edge's_rise_eV": 1.263, "optical_mass_in_electron_masses": 0.25, "unscreened_plasma_energy_eV": 1.75, "states_at_the_fermi_level_per_eV_cm3": 3.2e+21}}, "band_at_the_fermi_surface": {"slope_over_the_undoped_band's": 0.95, "at_each_pair_of_k_points": [0.97, 0.97, 0.97, 0.92], "with_only_the_seven_nearest_put_down_to_the_array": 0.92, "with_the_array's_own_slowing": 0.9, "weight_kept_percent": 75, "on_the_dopant_percent": 6.1, "mostly_in_its_shell": "s", "on_the_replaced_atom_when_undoped_percent": 1.9}, "scattering_potential_for_electrons_eV_ang3": 170.0, "notes": ["The dopant's effect on the Fermi level's depth is uncertain. Against the uniform background it's -0.01 eV by the sampled k-points, but -0.06 eV by the two cells' own k-meshes, of a depth of 1.17 eV."]}}, "run_times": ["PBEsol relaxation of a doped cell in VASP, 6 runs (64 atoms): 227 to 458 s each on 8 vCPUs (AMD EPYC).", "r²SCAN relaxation of a doped cell in VASP, 3 runs (64 atoms): 550 to 6,430 s each on 32 vCPUs (AMD EPYC, Intel Xeon).", "r²SCAN bands of the doped cell in VASP (64 atoms): 1,130 s on 32 vCPUs (AMD EPYC).", "r²SCAN stress of the doped cell in VASP (64 atoms): 1,305 s on 32 vCPUs (AMD EPYC).", "r²SCAN stress of the undoped cell in VASP (64 atoms): 1,193 s on 32 vCPUs (AMD EPYC).", "r²SCAN bands of the undoped cell in VASP (64 atoms): 890 s on 32 vCPUs (AMD EPYC).", "r²SCAN bands of the undoped cell with carriers in a uniform background in VASP (64 atoms): 1,893 s on 32 vCPUs (AMD EPYC).", "TASK bands of the doped cell in VASP (64 atoms): 1,015 s on 32 vCPUs (AMD EPYC).", "TASK bands of the undoped cell in VASP (64 atoms): 1,438 s on 32 vCPUs (AMD EPYC).", "TASK bands of the undoped cell with carriers in a uniform background in VASP (64 atoms): 1,495 s on 32 vCPUs (Intel Xeon).", "LAK bands of the doped cell in VASP (64 atoms): 1,433 s on 32 vCPUs (AMD EPYC).", "LAK bands of the undoped cell in VASP (64 atoms): 1,113 s on 32 vCPUs (AMD EPYC).", "LAK bands of the undoped cell with carriers in a uniform background in VASP (64 atoms): 1,291 s on 32 vCPUs (AMD EPYC).", "HSE06 bands of the doped cell in VASP (64 atoms): 6,878 s on 32 vCPUs (AMD EPYC).", "HSE06 bands of the undoped cell in VASP (64 atoms): 6,549 s on 32 vCPUs (AMD EPYC).", "HSE06 bands of the undoped cell with carriers in a uniform background in VASP (64 atoms): 8,968 s on 32 vCPUs (AMD EPYC)."]}